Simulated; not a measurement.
{"formula": "LaAg8Sn3", "space_group": "P3m1", "property": "relaxed structure and formation energy", "method": {"name": "r²SCAN", "program": "dft", "known_error": "On alloys and other crystals with few anions or none in our tests, it missed measured formation enthalpies by 0.05 eV per atom and volumes by 1.5% on average. Its competing phases and elements may have used any of our builds. Put on one zero, their energies agreed within 0.13 meV per atom in nine of ten, but about one magnetic run in fifty ended in another state."}, "notes": ["A learned potential took the relaxation's first steps, and DFT finished it. No distortion of lower symmetry was looked for, except any that an order of spins or orbitals brings, so the crystal may be unstable against one.", "The values with spin–orbit coupling rest on a further run, with no atom moved. All the others leave it out.", "The hull is built from a list of measured and predicted phases of these elements, in the same method. Most of those were relaxed by a learned potential and then loosely by DFT, which in a few left the potential's cell as it was.", "In our tests the cohesive energies of 22 transition metals missed by 0.4 eV per atom on average, and a compound carries its elements' errors in proportion.", "The states at the Fermi level are averaged over about 0.1 eV.", "A label such as Ag1 counts that element's sites, in the structure's order.", "The formation energy is relative to double hcp La, fcc Ag and grey Sn.", "Our list of phases has no other structure of this formula, so none was compared.", "r²SCAN puts grey tin, the reference for Sn, about 0.1 eV per atom too far below white tin, the metal (against the real difference in Mehl et al., arXiv:2010.07168). So a metal's formation energy can be about 0.1 eV too high for each Sn atom, as our fit to measured intermetallics also finds, with a wide scatter. That changes its energy above the hull only where elemental Sn is a competing phase."], "structure": {"cell": {"a": 5.615, "c": 9.242}, "sites": [["La", "1a", 0, 0, 0], ["Ag", "1b", "1/3", "2/3", 0.0677], ["Ag", "1b", "1/3", "2/3", 0.5654], ["Ag", "3d", 0.1645, 0.8355, 0.3217], ["Ag", "3d", 0.5019, 0.4981, 0.8113], ["Sn", "1a", 0, 0, 0.618], ["Sn", "1c", "2/3", "1/3", 0.1422], ["Sn", "1c", "2/3", "1/3", 0.5185]], "relaxed_in": "r²SCAN", "before_relaxation": {"source": "a calculated one from the Alexandria database", "space_group": "P3m1", "cell": {"a": 5.722, "c": 9.146}, "sites": [["La", "1a", 0, 0, 0], ["Ag", "1b", "1/3", "2/3", 0.0707], ["Ag", "1b", "1/3", "2/3", 0.5691], ["Ag", "3d", 0.1639, 0.8361, 0.3243], ["Ag", "3d", 0.5027, 0.4973, 0.8152], ["Sn", "1a", 0, 0, 0.6167], ["Sn", "1c", "2/3", "1/3", 0.1432], ["Sn", "1c", "2/3", "1/3", 0.5236]]}}, "values": {"formation_energy_eV_per_atom": -0.05, "energy_above_hull_meV_per_atom": 149, "cohesive_energy_eV_per_atom": 3.11, "band_gap_eV": 0.0, "states_at_fermi_level_per_eV_per_atom": 0.35, "unenhanced_sommerfeld_coefficient_mJ_per_K2_per_mol_of_atoms": 0.82, "density_g_per_cm3": 8.94, "volume_Å3_per_atom": 21.03, "magnetic_order": "none", "formation_energy_with_spin_orbit_eV_per_atom": -0.048, "band_gap_with_spin_orbit_eV": 0.0, "states_at_fermi_level_with_spin_orbit_per_eV_per_atom": 0.35, "dimensions_of_bonding": 3, "is_polar": true, "nearest_neighbours_Å": {"Ag–Ag": 2.77, "Ag–Sn": 3.14, "La–Ag": 3.3}, "neighbours": {"La": "12 Ag (3 at 3.30, 6 at 3.31 and 3 at 3.38 Å) and 4 Sn (3 at 3.50 and 1 at 3.53 Å)", "Ag1": "6 Ag (3 at 2.86 and 3 at 2.88 Å), 3 La at 3.30 Å and 3 Sn at 3.31 Å [icosahedron]", "Ag2": "6 Ag (3 at 2.79 and 3 at 2.80 Å) and 6 Sn (3 at 3.27 and 3 at 3.28 Å) [icosahedron]", "Ag3": "6 Ag at 2.77 to 2.86 Å, 5 Sn (1 at 3.17, 2 at 3.26 and 2 at 3.35 Å) and 1 La at 3.38 Å [icosahedron]", "Ag4": "6 Ag at 2.78 to 2.88 Å, 4 Sn (1 at 3.14, 2 at 3.33 and 1 at 3.45 Å) and 2 La at 3.31 Å [icosahedron]", "Sn1": "12 Ag (3 at 3.17, 3 at 3.28 and 6 at 3.33 Å), 3 Sn at 3.37 Å and 1 La at 3.53 Å", "Sn2": "12 Ag (6 at 3.26, 3 at 3.31 and 3 at 3.45 Å), 1 Sn at 3.48 Å and 3 La at 3.50 Å", "Sn3": "12 Ag (3 at 3.14, 3 at 3.27 and 6 at 3.35 Å) and 4 Sn (3 at 3.37 and 1 at 3.48 Å)"}, "lowest_mixture_of_other_formulas": [{"formula": "Ag", "share_of_atoms": 0.542}, {"formula": "La2Ag3Sn6", "space_group": "Cmcm", "share_of_atoms": 0.458, "formation_energy_eV_per_atom": -0.433, "structure_is_by_analogy": true}], "energy_above_that_mixture_meV_per_atom": 149}, "notes_on_the_results": {"notes": ["No lower state came from starting with parallel spins."]}, "run_times": {"relaxation_and_ground_state": ["The learned potential PET-MAD, first guess at the structure, which DFT may not use (12 atoms): 13 s on 4 vCPUs (Intel Xeon).", "r²SCAN single point, 5 runs (12 atoms): from 25 s (196 k-points, spin-polarised, light settings) to 54 s (450 k-points) on 4 vCPUs (Intel Xeon), summing to 3.1 min.", "r²SCAN relaxation, 2 runs (12 atoms): 19 s (196 k-points, 6 steps) and 30 s (450 k-points, 4 steps) on 16 vCPUs (Intel Xeon).", "r²SCAN single point with band energies (12 atoms, 240 k-points, bands at 117 k-points): 21 s on 16 vCPUs (Intel Xeon).", "r²SCAN single point with density of states (12 atoms, 100 k-points, 800-point k-mesh for the density of states): 16 s on 16 vCPUs (Intel Xeon).", "r²SCAN+SOC single point with density of states (12 atoms, 100 k-points, 800-point k-mesh for the density of states): 29 s on 16 vCPUs (Intel Xeon).", "Together these used 44 vCPU-minutes."]}}